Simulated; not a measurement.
{"formula": "CuMnIn4S8", "space_group": "R3m", "property": "orbital make-up of the electronic states", "method": {"name": "r²SCAN, with Löwdin's projections of the states", "program": "our DFT code", "known_error": "In our tests on 61 crystals, our DFT code and VASP agreed within 0.05 eV on a centre and 1 point on a share nine times in ten, but another choice of orbitals often changes a share by 10 to 60% of itself, and typically moves a centre by 0.1 eV, or by 0.3 for an early metal's d and 0.7 for a metal's p."}, "notes": ["Our DFT code projects the states on free atoms' orbitals, made orthogonal by Löwdin's method, and our own script averages over energy, so counts and shares are approximate.", "A shell's centre is the mean energy of the middle 80% of its filled states, over all its element's atoms, and its marks are the means around their 10% and 90% points. Its count includes its share of the bonds, so a formally empty shell has one too.", "Energies are from the Fermi level, and states are counted down to −12 eV, or −17 for In 5s, In 5p and S 3p. A shell may have gaps between its marks, so its centre is a mean and needn't be a level. Weight in a distant band can pull a mark far out, and the centre too.", "Densities of states are of both spins, and are converged to about 5%, except beside narrow peaks and in dips. Those at the Fermi level are averaged over about 0.1 eV, so beside a steep edge they take in its tail.", "The rest of the states lies in shells that aren't named, such as most elements' outer s, or in no orbital, as between the atoms. Most metals' empty p shells aren't projected on, so their neighbours' counts and shares take in part of that weight.", "These states are calculated without spin–orbit coupling, which would split In 5p.", "The remaining notes are on the crystal's structure and ground state.", "Without a U, r²SCAN can turn an insulating sulfide or selenide with moments into a metal, as r²SCAN did GaV₄S₈ in our tests, though most such metals had no gap in HSE06 either.", "r²SCAN can give a metal moments that are too large, or that the real one lacks, and can choose the wrong order."], "caution": "The crystal's structure or ground state is in some doubt; see the notes after the results.", "values": {"filled_shells": {"Cu 3d": {"electrons_per_atom": 9.7, "centre_eV": -1.86, "lower_mark_eV": -3.5, "upper_mark_eV": -0.8}, "Mn 3d": {"electrons_per_atom": 5.2, "centre_eV": -3.44, "lower_mark_eV": -4.7, "upper_mark_eV": -1.5}, "In 5s": {"electrons_per_atom": 0.9, "centre_eV": -6.94, "lower_mark_eV": -13.7, "upper_mark_eV": -3.8}, "In 5p": {"electrons_per_atom": 1.5, "centre_eV": null, "lower_mark_eV": null, "upper_mark_eV": -2.3}, "S 3p": {"electrons_per_atom": 4.7, "centre_eV": -3.23, "lower_mark_eV": -5.8, "upper_mark_eV": -1.2}}, "states_at_the_fermi_level_per_eV_per_atom": 0.22, "mean_states_per_eV_per_atom_in_ranges_from_the_fermi_level": {"−1.5 to 0 eV": 0.49, "−0.3 to 0 eV": 0.12, "0 to 0.3 eV": 0.23, "0 to 1.5 eV": 0.081}, "shares_at_the_fermi_level_percent": {"S 3p": 61, "Mn 3d": 19, "Cu 3d": 15, "In 5p": 1, "In 5s": 1, "the rest": 3}, "states_at_the_fermi_level_per_eV_per_atom_of_its_element": {"Cu 3d": 0.46, "Mn 3d": 0.61, "In 5s": 0.005, "In 5p": 0.011, "S 3p": 0.24}}, "structure": {"cell": {"a": 7.524, "c": 18.283}, "sites": [["Cu", "3a", 0, 0, 0], ["Mn", "3a", 0, 0, 0.371], ["In", "3a", 0, 0, 0.755], ["In", "9b", 0.1599, 0.8401, 0.2124], ["S", "3a", 0, 0, 0.1291], ["S", "3a", 0, 0, 0.619], ["S", "9b", 0.1511, 0.8489, 0.4597], ["S", "9b", 0.1724, 0.8276, 0.9636]], "relaxed_in": "r²SCAN", "starting_structure": "a calculated one from the Alexandria database"}, "ground_state": {"method": "r²SCAN", "program": "our DFT code", "energy_above_hull_meV_per_atom": 24, "magnetic_order": "ferromagnetic"}, "notes_on_the_results": {"notes": ["Part of In 5p lies far down, among the s bands, which pull its lower mark down to −13.6 eV, and can pull its centre too, which comes out at −6.89 eV, so neither is given as a value.", "Within 1.5 eV of the Fermi level the density of states, per eV and atom and averaged over about 0.1 eV, is highest (0.87) at −1.30 eV. Unaveraged, it is under 0.002, as in a gap or a very light band, from about +0.21 to +0.66 eV.", "The remaining notes are on the crystal's structure and ground state.", "The Mn ions lie on a symmetry axis and, by a rough count from the net moment, may have their d level partly filled. Uniform strains that split it led to no clearly lower state, but no run started from a Jahn–Teller distortion that alternates from ion to ion. So r²SCAN could have missed a gap that needs such a distortion, or an order of the orbitals or charges.", "The ground state's Fermi level lies about 0.2 eV below a gap of about 0.4 eV, with 1 hole between them for every 14 atoms."]}, "run_times": {"this_property": ["Our DFT code, r²SCAN single point with density of states (14 atoms, 6×6×6 k-mesh, 11×11×11 k-mesh for the density of states, spin-polarised): 99 s on 16 vCPUs (AMD EPYC)."]}}